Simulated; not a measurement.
{"formula": "C2H5Cl", "space_group": "P2_1/c", "property": "relaxed structure and formation energy", "method": {"name": "r²SCAN+rVV10", "program": "dft", "known_error": "On molecular and organic crystals with hydrogen in our tests, none with a Hubbard U, it put 14 formation energies 0.1 eV per atom below their measured enthalpies, and made volumes 5% too small, on average. Its competing phases and elements may have used any of our builds. Put on one zero, their energies agreed within 0.13 meV per atom in nine of ten, but about one magnetic run in fifty ended in another state."}, "notes": ["The hull is built from a list of measured and predicted phases of these elements, in the same method. Most of those were relaxed by a learned potential and then loosely by DFT, which in a few left the potential's cell as it was.", "The formation energy leaves out zero-point energy, which matters with so much hydrogen.", "The cohesive energy is relative to free atoms, and not to free molecules.", "An organic compound can lie far above the hull and still keep, since its bonds change only over high barriers.", "The groups are judged by their atoms' distances, and leave out bonds to metals.", "A label such as C1 counts that element's sites, in the structure's order.", "The formation energy is relative to graphite, H₂ molecules and Cl₂ molecules.", "Our list of phases has no other structure of this formula, so none was compared.", "In a crystal of molecules, the gap in r²SCAN+rVV10 was typically 35 to 45% narrower than by G₀W₀ in our tests."], "values": {"formation_energy_eV_per_atom": -0.274, "energy_above_hull_meV_per_atom": 45, "cohesive_energy_eV_per_atom": 3.83, "band_gap_eV": 6.01, "gap_is_direct": false, "least_direct_gap_eV": 6.04, "density_g_per_cm3": 1.34, "volume_Å3_per_atom": 9.99, "magnetic_order": "none", "covalent_groups_of_non_metals_per_formula_unit": {"C2H5Cl": 1}, "dimensions_of_bonding": 0, "is_polar": false, "nearest_neighbours_Å": {"C–H": 1.09, "C–Cl": 1.82}, "neighbours": {"C1": "3 H at 1.09 Å and 1 C at 1.50 Å", "C2": "2 H at 1.09 Å (110° apart), 1 C at 1.50 Å and 1 Cl at 1.82 Å (C–C–Cl 111°)", "H1, H2, H3, H4 and H5": "1 C at 1.09 Å", "Cl": "1 C at 1.82 Å"}, "lowest_mixture_of_other_formulas": [{"formula": "CH4", "space_group": "I-43m", "share_of_atoms": 0.625, "formation_energy_eV_per_atom": -0.258, "structure_is_from": "the Materials Project"}, {"formula": "HCl", "space_group": "Cmc2_1", "share_of_atoms": 0.25, "formation_energy_eV_per_atom": -0.632, "structure_is_from": "the Materials Project"}, {"formula": "C", "share_of_atoms": 0.125}], "energy_above_that_mixture_meV_per_atom": 45}, "measured": ["Measured at 120 K: a = 5.301 Å, b = 9.856 Å, c = 8.036 Å and β = 122.59° (Podsiadło et al., CrystEngComm, 2012; COD 7208076). The relaxed volume is 9.6% smaller. In the measured cell, the relaxed fractional coordinates put every atom but H within 0.13 Å of its measured place, and every H within 0.42 Å. A measured place of H is often rough, above all where it was found with X-rays, which hardly see H and put it too near the atom that it is bonded to.", "Measured: volume 10.85 Å³/atom (100 K, diffraction).", "Measured: volume 11.05 Å³/atom (120 K, diffraction)."], "structure": {"cell": {"a": 5.221, "b": 9.58, "c": 7.629, "beta": 123.09}, "sites": [["C", "4e", 0.0109, 0.2447, 0.1648], ["C", "4e", 0.2017, 0.1323, 0.7912], ["H", "4e", 0.0638, 0.0473, 0.7915], ["H", "4e", 0.1017, 0.7019, 0.2613], ["H", "4e", 0.1646, 0.7241, 0.9943], ["H", "4e", 0.152, 0.1629, 0.1598], ["H", "4e", 0.3777, 0.1604, 0.9513], ["Cl", "4e", 0.4059, 0.059, 0.6814]], "relaxed_in": "r²SCAN+rVV10", "before_relaxation": {"source": "a measured one from the Crystallography Open Database", "space_group": "P2_1/c", "cell": {"a": 5.301, "b": 9.856, "c": 8.036, "beta": 122.59}, "sites": [["C", "4e", 0.0269, 0.2491, 0.1777], ["C", "4e", 0.1872, 0.1271, 0.7842], ["H", "4e", 0.064, 0.047, 0.754], ["H", "4e", 0.076, 0.714, 0.274], ["H", "4e", 0.098, 0.736, 0.956], ["H", "4e", 0.195, 0.187, 0.211], ["H", "4e", 0.311, 0.141, 0.915], ["Cl", "4e", 0.4124, 0.0597, 0.6993]]}}, "notes_on_the_results": {"notes": ["DFT reaches this structure both by itself and after a learned potential has taken the relaxation's first steps. No distortion of lower symmetry was looked for, except any that an order of spins or orbitals brings, so the crystal may be unstable against one.", "Its volume ends 10% smaller than in the measured structure from which it began. The calculation leaves out thermal and zero-point expansion.", "The strongest bonds, judged by their lengths, form separate C₂H₅Cl groups, and the shortest contact between those is H–H at 2.24 Å. Between atoms other than H it is Cl–Cl at 3.59 Å.", "The relaxed crystal is itself among the listed phases, and the Materials Project or the COD lists a sample in its space group.", "No moments survive from a start with parallel spins.", "The band gap is indirect, from a point near k = (0.45, 0, −0.29) to the zone-boundary point k = (0.5, 0, 0). The least direct gap lies at the zone-boundary point k = (0.5, 0, 0). Here k is in the reciprocal axes of the conventional cell."]}, "run_times": {"relaxation_and_ground_state": ["The learned potential PET-MAD, first guess at the structure, which DFT may not use (32 atoms): 13 s on 4 vCPUs (Intel Xeon).", "r²SCAN+rVV10 single point, 2 runs (32 atoms, 36 k-points, spin-polarised): 6 to 8 s each on 16 vCPUs (AMD EPYC).", "r²SCAN+rVV10 relaxation, 5 runs (32 atoms): from 5 s (36 k-points, 2 steps) to 15 s (36 k-points, 12 steps) on 16 vCPUs, summing to 46 s.", "r²SCAN+rVV10 single point with band energies, 3 runs (32 atoms, 36 k-points): from 4 s (bands at 27 k-points) to 14 s (bands at 96 k-points) on 16 vCPUs, summing to 23 s.", "Together these used 23 vCPU-minutes."]}}